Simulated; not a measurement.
{"formula": "MgV4O8", "space_group": "Cm", "property": "Bader charges", "method": {"name": "r²SCAN+U (U = 1 eV on V), with Bader's analysis of the density", "program": "our DFT code", "known_error": "In our tests on over 100 crystals, our DFT code's and VASP's mean charges of an element differed by 0.01 e in the median, and by about 0.3 e at most, in perchlorates, where our DFT code's match a calculation with all the electrons."}, "notes": ["Sites are numbered by element in the order of the structure's list, and are given only where an element's atoms differ by 0.05 e or more.", "A Bader charge is not an oxidation state: in a salt it's usually smaller, and in an alloy it also counts how the atoms share the space.", "Our own script averages the atoms' charges, and gives any maximum of the density on a bond between two like atoms of a non-metal or metalloid to those atoms.", "The remaining notes are on the crystal's structure and ground state.", "In our tests on oxides, the gap in r²SCAN with a U missed measured ones by 0.5 eV on average, and was about as often too wide as too narrow.", "r²SCAN+U can choose the wrong magnetic order, or give one to a crystal that really has none."], "caution": "The crystal's structure or ground state is in some doubt; see the notes after the results.", "values": {"mean_charges_e": {"Mg": 1.76, "V": 2.07, "O": -1.25}, "charges_of_unlike_sites_e": {"V1": 2.0, "V2": 2.15, "V3": 1.99, "V4": 2.14, "O1": -1.17, "O2": -1.17, "O3": -1.45, "O4": -1.49, "O5": -1.19, "O6": -1.29, "O7": -1.15, "O8": -1.11}, "mean_basin_volumes_Å3": {"Mg": 5.6, "V": 7.5, "O": 13.5}}, "structure": {"cell": {"a": 14.229, "b": 2.949, "c": 9.357, "beta": 130.42}, "sites": [["Mg", "2a", 0, 0, 0], ["V", "2a", 0.0178, 0, 0.7067], ["V", "2a", 0.2921, 0, 0.6288], ["V", "2a", 0.5064, 0, 0.3624], ["V", "2a", 0.8087, 0, -0.0021], ["O", "2a", 0.1303, 0, 0.454], ["O", "2a", 0.2014, 0, 0.9059], ["O", "2a", 0.4545, 0, 0.1014], ["O", "2a", 0.5038, 0, 0.854], ["O", "2a", 0.5192, 0, 0.5756], ["O", "2a", 0.8118, 0, 0.7912], ["O", "2a", 0.8349, 0, 0.551], ["O", "2a", 0.8808, 0, 0.2386]], "relaxed_in": "r²SCAN+U (U = 1 eV on V)", "starting_structure": "a calculated one from the Materials Project"}, "ground_state": {"method": "r²SCAN+U", "program": "our DFT code", "energy_above_hull_meV_per_atom": 95, "magnetic_order": "ferromagnetic"}, "notes_on_the_results": {"notes": ["The basins leave out 4% of the cell, where the density is under 0.001 electrons per bohr³.", "The remaining notes are on the crystal's structure and ground state.", "Another structure of this formula, one from the Materials Project in space group C2/m, lies 28 meV per atom below the crystal."]}, "run_times": {"this_property": ["Our DFT code, r²SCAN+U single point with Bader charges (13 atoms, 1,296 k-points, spin-polarised): 2.6 min on 16 vCPUs (AMD EPYC)."]}}